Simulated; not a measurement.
{"formula": "Mn3Sn", "space_group": "P6_3/mmc", "property": "relaxed structure and ground state", "method": {"name": "LDA", "program": "dft", "in_general": "The crystal is relaxed with density functional theory in a plane-wave PAW code, using LDA, the local density approximation, with spin. DFT starts from a learned potential's guess (PET-MAD or PET-OMat) where that lies near the starting structure, and from the starting structure too where the guess goes far. A few collinear magnetic orders are tried wherever a moment survives, and the relaxation keeps the starting symmetry unless such an order lowers it. All this is at 0 K, for perfectly ordered crystals, without zero-point energy, spin–orbit coupling, a Hubbard U or long-range dispersion forces.", "caveats": ["Its PAW files were made for PBE, and in tests two programs' LDA formation energies typically differed by 0.01 eV per atom, and by 0.02 in oxides.", "Real crystals have a little extra Mn on the Sn sites. This is the ideal Mn₃Sn."]}, "structure": {"cell": {"a": 5.311, "c": 4.184}, "sites": [["Mn", "6h", 0.8479, 0.6958, 0.25], ["Sn", "2c", "1/3", "2/3", 0.25]], "relaxed_in": "LDA", "starting_structure": "a measured one from the Crystallography Open Database", "before_relaxation": {"space_group": "P6_3/mmc", "cell": {"a": 5.67, "c": 4.53}, "sites": [["Mn", "6h", 0.833, 0.666, 0.25], ["Sn", "2c", "1/3", "2/3", 0.25]]}}, "values": {"volume_Å3_per_atom": 12.78, "density_g_per_cm3": 9.21, "formation_energy_eV_per_atom": 0.226, "band_gap_eV": 0.0, "magnetic_order": "antiferromagnetic", "net_spin_moment_μB_per_formula_unit": 0.0, "largest_atomic_spin_moment_μB": 1.59}, "measured": ["Measured at an unlisted temperature: a = 5.670 Å and c = 4.530 Å (Transactions of the Metallurgical Society of AIME 242, 1661, 1968; COD 1522909). The relaxed volume is 19.0% smaller. In the measured cell, the relaxed fractional coordinates put every atom within 0.15 Å of its measured place. One Mn atom's nearest neighbours in the measured crystal include Mn at 2.84 Å, and in the relaxed one those two lie 2.42 Å apart."], "notes_on_the_results": {"notes": ["Relaxed Mn₃Sn: space group P6_3/mmc, 8 atoms in the primitive cell, 12.78 Å³ per atom, 9.21 g/cm³", "Neighbours: Mn has 8 Mn (2 at 2.42, 4 at 2.52 and 2 at 2.89 Å) and 4 Sn (2 at 2.66 and 2 at 2.68 Å) [anticuboctahedron]. Sn has 12 Mn (6 at 2.66 and 6 at 2.68 Å) [anticuboctahedron]. The shortest Sn–Sn distance is 3.71 Å.", "DFT ends in this structure both from the starting structure and from a learned potential's guess.", "Formation energy: 0.226 eV per atom, from α-Mn (space group I-43m) and white Sn (space group I4_1/amd; LDA puts this form 18 meV per atom lower than grey Sn).", "Magnetism: antiferromagnetic, with no net moment. Spins are parallel out to 2.42 Å, and opposed in all of the Mn–Mn pairs at 2.52 Å and in none at 2.89 Å. The spins form alternating (001) layers, 2.1 Å apart. The moments within atomic spheres, whose radii are about 0.4 of each atom's shortest bond and so grow with it, are Mn ±1.59 μB.", "This is the lowest state found from 24 collinear starts. On the structure relaxed from parallel spins, rougher runs with fewer k-points give the states these energies in meV per Mn, by the share of Mn–Mn pairs that are opposed: this order (none at 2.37 Å, all at 2.49 Å and none at 2.94 Å), −19.4; parallel, 0; none at 2.37 Å, half at 2.49 Å and none at 2.94 Å, +4.9; none at 2.37 Å, all at 2.49 Å and 2/3 at 2.94 Å, +6.9. With each relaxed and with the full k-points, this state lies 25 meV per Mn below parallel spins. The list leaves out further states, from +11.2 up.", "Band gap (LDA): none, so it is a metal. The density of states at the Fermi level, averaged over about 0.1 eV, is 0.68 per eV per atom."]}, "run_times": {"this_calculation": ["LDA single point, 30 runs: from 6 s (8 atoms, 80 k-points, spin-polarised) to 2.2 min (8 atoms, 441 k-points, spin-polarised, light settings) on 4 vCPUs (Intel Xeon), summing to 30 min.", "LDA single point, 2 runs (spin-polarised): 38 s (16 atoms, 600 k-points) and 78 s (8 atoms, 441 k-points, light settings) on 16 vCPUs (Intel Xeon).", "LDA relaxation, 4 runs (8 atoms, spin-polarised): from 33 s (175 k-points, 3 steps) to 3.7 min (441 k-points, 6 steps) on 4 vCPUs (Intel Xeon), summing to 6.2 min.", "LDA relaxation, 5 runs (spin-polarised): from 54 s (8 atoms, 441 k-points, 7 steps) to 3.5 min (8 atoms, 392 k-points, 9 steps) on 16 vCPUs (Intel Xeon), summing to 8.6 min.", "LDA single point with band energies (8 atoms, 1,200 k-points, bands at 192 k-points, spin-polarised): 33 s on 16 vCPUs (Intel Xeon).", "Together these used 5.4 vCPU-hours."]}}